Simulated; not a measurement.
{"formula": "HfRh4Al3", "space_group": "R-3m", "property": "Bader charges", "method": {"name": "r²SCAN, with Bader's analysis of the density", "program": "our DFT code", "known_error": "In our tests on over 100 crystals, our DFT code's and VASP's mean charges of an element differed by 0.01 e in the median, and by about 0.3 e at most, in perchlorates, where our DFT code's match a calculation with all the electrons."}, "notes": ["Sites are numbered by element in the order of the structure's list, and are given only where an element's atoms differ by 0.05 e or more.", "A Bader charge is not an oxidation state: in a salt it's usually smaller, and in an alloy it also counts how the atoms share the space.", "Our own script averages the atoms' charges, and gives any maximum of the density on a bond between two like atoms of a non-metal or metalloid to those atoms.", "Electrons between the atoms, as in an electride, count as an atom's unless the density has a maximum there.", "The values leave out spin–orbit coupling."], "structure": {"cell": {"a": 4.319, "c": 21.245}, "sites": [["Hf", "3a", 0, 0, 0], ["Rh", "6c", 0, 0, 0.1271], ["Rh", "6c", 0, 0, 0.3798], ["Al", "3b", 0, 0, 0.5], ["Al", "6c", 0, 0, 0.2475]], "relaxed_in": "r²SCAN", "starting_structure": "a calculated one from the Alexandria database"}, "values": {"mean_charges_e": {"Hf": 1.72, "Rh": -1.86, "Al": 1.9}, "charges_of_unlike_sites_e": {"Rh1": -1.9, "Rh2": -1.81, "Al1": 2.01, "Al2": 1.85}, "mean_basin_volumes_Å3": {"Hf": 11.8, "Rh": 21.2, "Al": 6.0}}, "ground_state": {"method": "r²SCAN", "program": "our DFT code", "energy_above_hull_meV_per_atom": 35, "magnetic_order": "none"}, "run_times": {"this_property": ["Our DFT code, r²SCAN single point with Bader charges (8 atoms, 864 k-points): 24 s on 4 vCPUs (AMD EPYC)."]}}